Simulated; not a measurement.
{"formula": "MgAl2SiN4", "space_group": "I-42m", "property": "point defect", "of": {"defect": "Li on Mg's site"}, "method": {"name": "r²SCAN supercell at one k-point, searched from several starting structures in PBEsol, corrected for its size, and set against HSE06's band edges", "program": "VASP 6.6.1, with our DFT code for the band edges and the permittivity, and pydefect 0.10.1 for the correction", "known_error": "Twenty-four acceptors' levels were 0.26 eV from measured ones on average, and mostly too deep, and localised holes were up to 0.8 eV too deep; formation energies were 0.5 eV off for Schottky and Frenkel pairs, nearly all in halides, and a like calculation of neutral oxygen vacancies was 0.8 eV off."}, "notes": ["Charges from +1 to −1 were calculated, in a supercell of 80 atoms whose images lie 9.5 Å apart. There, at one mean-value k-point, away from Γ, VASP relaxed eight defect structures with PBEsol, and then, with r²SCAN, the best at each charge that the defect held. A relaxation stops, often at its first step in the second functional, once it is predicted to gain under 4 meV more in the first or 8 meV in the second, and that gain is counted. One that runs out of steps may have up to 50 meV left. The size correction (after Kumagai and Oba) uses a static permittivity of 7.8 to 8.6 by axis.", "Aligned by the mean electrostatic potential, HSE06's valence-band top lies 0.69 eV below r²SCAN's, and its conduction-band bottom 0.01 eV below r²SCAN's, whose gap is 3.80 eV with the supercell's settings. Unless it is said below, a deep level stays put while those edges move, so its depth changes by that edge's shift.", "The remaining notes are on the crystal's structure and ground state.", "The gap in r²SCAN is typically 20 to 30% too narrow, by our tests."], "caution": "Some of these results are doubtful; see the notes after them.", "structure": {"cell": {"a": 4.466, "c": 8.417}, "sites": [["Mg", "2a", 0, 0, 0], ["Al", "4d", 0, 0.5, 0.25], ["Si", "2b", 0, 0, 0.5], ["N", "8i", 0.2211, 0.2211, 0.3737]], "relaxed_in": "r²SCAN", "starting_structure": "a calculated one from the Alexandria database"}, "values": {"host_band_gap_eV": 4.48, "stable_charges": [0, -1], "further_charges_may_be_stable": true, "transition_levels": [{"charges": "0/-1", "above_valence_band_eV": 1.39, "below_conduction_band_eV": 3.1, "kind": "hole localised at the defect"}], "formation_energy_with_fermi_level_at_valence_band_top_eV": {"0": 1.94, "-1": 3.33}, "formation_energy_with_fermi_level_in_mid_gap_eV": 1.09, "growth_for_these_energies": {"favours_the_defect": "most", "chemical_potentials_from_elements_at_0_K_eV": {"Li": -0.74, "Mg": -1.36}, "in_equilibrium_with": ["the phases into which the crystal would decompose, in its place", "N₂ gas at 1000 K and 1 bar", "solid MgSiN₂ from the Materials Project", "solid Li₂SiN₂ from our own calculations", "solid LiSi₂N₃ from the Materials Project"]}, "unpaired_electrons": {"0": 1, "-1": 0}, "capture_of_a_carrier": {"charge_before": 0, "captures": "electron", "zero_phonon_line_eV": 3.1, "relaxation_energy_eV": 0.85, "mean_phonon_energy_meV": 78, "huang_rhys_factor": 10.9, "classical_barrier_to_nonradiative_capture_eV": 1.48, "emission_peak_if_radiative_eV": 2.24, "emission_width_at_300_K_eV": 0.64}}, "ground_state": {"method": "r²SCAN", "program": "our DFT code", "energy_above_hull_meV_per_atom": 43, "magnetic_order": "none"}, "notes_on_the_results": {"notes": ["At the level (0/−1) the hole is localised on a single N (one with 2 Al, 1 Li and 1 Si neighbours). Its energy is taken from the orbital that it empties, in the distorted cell with that orbital filled, since r²SCAN would spread it out, and moves with the valence-band top from r²SCAN to HSE06. It isn't known whether the defect can turn positive, since no starting structure put a second hole into the first one's distortion.", "At a charge of −1, it has 4 N at 2.06 Å, where Mg had 4 N at 2.06 Å. At a charge of 0 the defect has the localised hole. 63% of its orbital is on one N, with 15% on another N nearby. The first N's bond to Si, of 1.73 Å, lengthens by 0.04 Å, its 2 bonds to Al, of 1.87 Å, lengthen by 0.06 Å, and its bond to Li, of 2.06 Å, lengthens by 0.30 Å.", "These energies put the crystal 43 meV per atom above its competing phases of other formulas, so it is taken as level with them, which narrows the chemical potentials' range or fixes them.", "At a charge of 0 the defect can capture an electron from the conduction-band bottom, which frees 3.10 eV. The atoms then move, by 1.2 amu^½ Å in mass-weighted distance, and give 0.85 eV to phonons, so the emission peaks at 2.24 eV. Of that relaxation, 0.23 eV is the correction for the cell's size, mostly for the ions' polarisation beyond it. The motion and its forces are only those within the cell. By the forces that set off that motion, the phonons' mean energy is 78 meV, and so the Huang–Rhys factor is 11. That makes the band 0.61 eV wide at half its height in the cold, and 0.64 eV at 300 K. The two states' parabolas cross 1.5 eV up, which is the classical barrier to capture without light. Any error in HSE06's gap passes into these energies. Stiff modes rule the phonons' mean energy, so the Huang–Rhys factor is a lower bound. In our tests in GaN, this method's emission peaks were 0.15 to 0.9 eV too low.", "By this method a hole also traps itself in the perfect crystal, by 0.37 eV, so no more than the rest of its depth binds it to the defect.", "N₂ is taken as no richer than at 1000 K and 1 bar, and all else is at 0 K. With the Fermi level less than 1.15 eV below the conduction-band bottom its energy is below zero, so it would form until it had pushed the Fermi level back.", "Only the nearest neighbours are listed, so longer bonds may be left out. HSE06 often makes so wide a gap too narrow, by a few tenths of an eV or, in the widest, by over 2 eV, so levels may lie further from one edge or both than is given, and one just inside the true gap may be missed. The edges' error also passes into the formation energies of charged states, and of those with a shallow or localised carrier."]}, "run_times": {"this_property": ["Our DFT code, r²SCAN single point (8 atoms, 5×5×5 k-mesh): 6 s on 4 vCPUs (AMD EPYC).", "Our DFT code, HSE06 single point with band energies (8 atoms, 75 k-points, bands at 4 k-points): 20 s on 16 vCPUs (AMD EPYC).", "Our DFT code, r²SCAN single point with band energies (8 atoms, 245 k-points, bands at 4 k-points): 7 s on 4 vCPUs (AMD EPYC).", "Our DFT code, r²SCAN DFPT Γ-point phonons, permittivity and Born charges with their ground state (8 atoms, 5×5×5 k-mesh, further k-points of its own for the field's response): 16 s on 4 vCPUs (Intel Xeon 6975P-C).", "pydefect, finite-size charge corrections, 12 runs: 2 to 4 s each on 4 vCPUs (AMD EPYC), summing to 33 s.", "Its runs, timed or not, include those on the perfect crystal, and any on an element, but not those behind its hull of competing phases."]}}